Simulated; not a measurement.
{"formula": "Sc", "space_group": "P6_3/mmc", "property": "sound speeds, the Debye temperature, and rough estimates of the thermal conductivity", "method": {"name": "Christoffel's equation for sound, starting from the crystal as relaxed in BLYP", "program": "dft", "run_in": "BLYP", "by_quantity": ["Debye temperature, longitudinal speed of sound, transverse speed of sound: BLYP, from the elastic constants"], "in_general": "The elastic constants, from strained cells in the ground state's own method, give the speeds and the Debye temperature. Cahill's model gives the conductivity of a glass, and Slack's formula a rough one for the crystal, with no scattering calculated and the anharmonicity guessed from Poisson's ratio. In our test on 51 measured crystals, with r²SCAN's elastic constants, Slack's was typically off by a factor of 2.6, either way. The ground state's own program gives the stresses. Our own scripts fit the elastic constants to them, and apply the published formulas."}, "values": {"longitudinal_sound_speed_of_a_polycrystal_in_km/s": 5.57, "shear_sound_speed_of_a_polycrystal_in_km/s": 3.19, "Debye_mean_of_the_sound_speeds_in_km/s": 3.54, "highest_sound_speed_in_any_direction_in_km/s": 5.69, "lowest_sound_speed_in_any_direction_in_km/s": 3.1, "acoustic_impedance_of_a_polycrystal_in_MRayl": 16.7, "Debye_temperature_from_the_elastic_constants_in_K": 361, "least_lattice_thermal_conductivity_at_300_K_by_Cahill's_model_in_W/(m_K)": 0.71, "lattice_thermal_conductivity_at_300_K_by_Slack's_formula_in_W/(m_K)": null}, "structure": {"cell": {"a": 3.341, "c": 5.169}, "sites": [["Sc", "2c", "1/3", "2/3", 0.25]], "relaxed_in": "BLYP", "starting_structure": "a measured one from the Crystallography Open Database"}, "notes_on_the_results": {"notes": ["Sound, from the elastic constants by the DFT code's BLYP: in a polycrystal 5.57 km/s lengthwise and 3.19 in shear, from a bulk modulus of 52.2 GPa, a shear modulus of 30.4 GPa and a density of 2.99 g/cm³. Its acoustic impedance is 16.7 MRayl.", "The three waves' speeds in km/s are 5.64, 3.18 and 3.10 along a; 5.69, 3.10 and 3.10 along c. Over all directions they range from 3.10 to 5.69.", "Debye temperature: 361 K, from a mean speed of 3.54 km/s, which is over the single crystal's directions and weights the slowest waves most.", "Cahill's model gives 0.71 W/(m K) at 300 K for the conductivity that its lattice would have as a glass, which is roughly the least that it could have.", "In BLYP it is a metal, whose electrons carry and scatter heat, so Slack's estimate is left out."]}, "run_times": {"this_calculation": ["BLYP relaxation in a fixed cell for the elastic constants, 2 runs (2 atoms, 9,216 k-points, 1 step): 3 s each on 4 vCPUs (AMD EPYC).", "BLYP relaxation in a fixed cell for the elastic constants, 2 runs (2 atoms, 9,216 k-points, 3 steps): 17 to 20 s each on 16 vCPUs.", "Together these used 10 vCPU-minutes."]}}